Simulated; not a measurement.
{"formula": "MgNi4O8", "space_group": "R-3m", "property": "lattice thermal conductivity", "of": {"temperature_K": 300}, "method": {"name": "the phonons' Boltzmann equation with three-phonon, four-phonon and isotope scattering but none by spins, and wave-like tunnelling between branches, on forces from r²SCAN+U", "program": "The DFT code, phono3py 4.13 and FourPhonon 1.3, with our own scripts for the force constants", "known_error": "In our test of r²SCAN near 300 K on 44 crystals that are bonded in three dimensions, it lay typically 13% above single crystals' measured values and 50% above polycrystals', and one in ten was off by a factor of 2. None of those was a metal or a magnet, or held hydrogen."}, "notes": ["The crystal is taken as perfectly ordered, and any mixing of its elements on one kind of site, as in a solid solution, would usually lower the conductivity, and greatly if their masses differ widely.", "The conductivity is a mean over directions, for the perfect lattice as it is at 0 K, whether or not that survives to this temperature.", "The force constants were fitted to the forces in 46 randomly displaced supercells, with Born charges found by perturbation theory with PBEsol+U, on the crystal as relaxed in that, with a U of 6.2 eV on Ni.", "The strongest bonds set the cubic forces' share, which says little of a loosely held atom.", "The carriers' medians are weighted by the heat that each mode carries, and that of the free path needn't be the product of the other two. These medians follow whichever modes still carry the heat, so more scattering can raise them.", "The carriers' speed along a direction is only its part that way, and the figures that name no direction are of the mean.", "Branches are counted from the lowest at each wavevector.", "The phonons' mesh has 729 wavevectors, and a listed mode's share of the heat is that of all its equivalent wavevectors together. The modes nearest Γ also stand for the longer waves that the mesh misses, so their shares, and those of the lowest frequencies, depend on the mesh.", "Tunnelling between branches is in the conductivity, and is left out of the shares of the heat and of the medians.", "The grains' walls are taken to scatter every phonon. The values by axis within one grain have the bulk crystal's tunnelling.", "An element's sites are numbered in the order in which the structure lists them.", "The heat capacity and the diffusivity too are the vibrations' alone.", "Wavevectors q are in the reciprocal axes of the conventional cell.", "The remaining notes are on the crystal's structure and ground state.", "In our tests on oxides of divalent Mn or Ni, the gap in r²SCAN with a U was mostly too narrow, by up to 1.8 eV.", "r²SCAN+U can choose the wrong magnetic order, or give one to a crystal that really has none."], "values": {"conductivity_W_per_m_K": 33, "conductivity_by_axis_W_per_m_K": {"a": 44, "b": 44, "c": 9.7}, "isotopically_pure_conductivity_W_per_m_K": 34, "conductivity_in_100_nm_grains_W_per_m_K": 17, "conductivity_by_axis_within_one_100_nm_grain_W_per_m_K": {"a": 24, "b": 24, "c": 4.8}, "frequency_below_which_heat_is_carried_in_100_nm_grains_cm-1": {"50%": 146, "90%": 322}, "percent_of_heat_by_the_lowest_three_branches_in_100_nm_grains": 62, "lattice_thermal_diffusivity_mm2_per_s": 12, "isochoric_heat_capacity_MJ_per_m3_K": 2.74, "heat_carriers": {"median_free_path_nm": 76, "median_speed_km_per_s": 4.5, "median_lifetime_ps": 15, "percent_of_heat_capacity_that_carries_half_the_heat": 1.8}, "heat_carriers_along_the_best_direction": {"median_speed_km_per_s": 4.0, "median_lifetime_ps": 14, "percent_of_heat_capacity_that_carries_half_the_heat": 1.1}, "heat_carriers_along_the_worst_direction": {"median_speed_km_per_s": 2.4, "median_lifetime_ps": 28, "percent_of_heat_capacity_that_carries_half_the_heat": 0.33}, "frequency_below_which_heat_is_carried_cm-1": {"50%": 115, "90%": 243}, "percent_of_heat_by_frequency_cm-1": {"0 to 50": 14, "50 to 100": 27, "100 to 150": 27, "150 to 200": 15, "200 to 250": 8, "250 to 300": 2, "300 to 350": 2, "over 350": 4}, "percent_of_heat_by_branch": {"1": 13, "2": 29, "3": 34, "4": 6, "5": 3, "6": 4, "7 to 39": 12}, "modes_that_carry_the_most_heat": [{"branch": 3, "at": "q = (1/9, 0, 0)", "equivalent_wavevectors": 6, "frequency_cm-1": 62, "speed_km_per_s": 8.1, "lifetime_ps": 74, "percent_of_heat": 6.5}, {"branch": 2, "at": "q = (1/9, 0, 0)", "equivalent_wavevectors": 6, "frequency_cm-1": 37, "speed_km_per_s": 4.9, "lifetime_ps": 130, "percent_of_heat": 4.3}, {"branch": 3, "at": "q = (1/9, 0, 1/3)", "equivalent_wavevectors": 6, "frequency_cm-1": 68, "speed_km_per_s": 7.2, "lifetime_ps": 43, "percent_of_heat": 2.7}, {"branch": 2, "at": "q = (0, 1/9, 1/3)", "equivalent_wavevectors": 6, "frequency_cm-1": 43, "speed_km_per_s": 4.4, "lifetime_ps": 120, "percent_of_heat": 2.7}, {"branch": 3, "at": "q = (1/9, 1/9, 1/3)", "equivalent_wavevectors": 12, "frequency_cm-1": 110, "speed_km_per_s": 7.5, "lifetime_ps": 22, "percent_of_heat": 2.4}, {"branch": 3, "at": "q = (1/9, 1/9, 0)", "equivalent_wavevectors": 6, "frequency_cm-1": 106, "speed_km_per_s": 7.8, "lifetime_ps": 28, "percent_of_heat": 1.7}, {"branch": 3, "at": "q = (0, 1/9, 1/3)", "equivalent_wavevectors": 6, "frequency_cm-1": 70, "speed_km_per_s": 7.4, "lifetime_ps": 26, "percent_of_heat": 1.7}, {"branch": 3, "at": "q = (2/9, 0, 1/3)", "equivalent_wavevectors": 6, "frequency_cm-1": 124, "speed_km_per_s": 7.5, "lifetime_ps": 28, "percent_of_heat": 1.4}], "heat_capacity_weighted_anharmonic_linewidth_percent_of_frequency": 0.64, "cubic_forces_at_classical_thermal_displacements_percent_of_harmonic": 13, "four_phonon_percent_of_heat_carrying_phonons_scattering": 3, "tunnelling_percent_of_conductivity": 1}, "structure": {"cell": {"a": 5.65, "c": 14.648}, "sites": [["Mg", "3a", 0, 0, 0], ["Ni", "3b", 0, 0, 0.5], ["Ni", "9d", 0.5, 0, 0.5], ["O", "6c", 0, 0, 0.2312], ["O", "18h", 0.154, 0.846, 0.098]], "relaxed_in": "r²SCAN+U (U = 2.4 eV on Ni)", "starting_structure": "a calculated one from the Materials Project"}, "ground_state": {"method": "r²SCAN+U", "program": "dft", "energy_above_hull_meV_per_atom": 55, "magnetic_order": "antiferromagnetic"}, "notes_on_the_results": {"notes": ["The forces are those of the antiferromagnetic state that was calculated, at 0 K. Its spins then have less symmetry than the crystal, so the fit averages the force constants over their domains, and misses the harmonic forces by 0.7%. Heat that the spins carry is left out, and so is their scattering of phonons. That scattering would lower the lattice's part, above all where the spins are disordered. In our test at 300 K, MnF₂, MnO and MnTe, and NiO and Fe₂O₃ with a U, came out at 0.7 to 1.4 times their measured conductivities, but Cr₂O₃ at 3.4 times.", "The conductivity would be 3% higher without four-phonon scattering, and 1% lower in the relaxation-time approximation.", "Our own correction for the longest sound waves, which phono3py's mesh samples poorly, gives 10% of the conductivity.", "By the fitted force constants, the lowest optical mode at Γ is 182 cm⁻¹, moving the atoms mostly along c, with 94% of its kinetic energy on Ni (80% on Ni1 and 14% on Ni2); and the lowest mode of the waves that double the cell, at q = (0, 0, 3/2), is 67 cm⁻¹, moving the atoms mostly perpendicular to c, with 66% of its kinetic energy on Ni (52% on Ni2 and 14% on Ni1) and 34% on O (23% on O2 and 11% on O1).", "A separate calculation of its harmonic spectrum, by frozen waves, found no imaginary mode at its own wavevectors."]}, "run_times": {"this_property": ["Drawing of randomly displaced supercells: 2 s on 4 vCPUs (Intel Xeon).", "r²SCAN+U single point, 9 runs (spin-polarised): from 4 s (78 atoms, 2×2×2 k-mesh) to 6 s (130 atoms, 2×2×2 k-mesh) on one H100 GPU, summing to 47 s.", "r²SCAN+U single point, 27 runs (spin-polarised): from 30 s (78 atoms, 2×2×2 k-mesh) to 3.6 min (104 atoms, 2×2×2 k-mesh) on 16 vCPUs, summing to 45 min.", "r²SCAN+U single point, 14 runs (spin-polarised): from 75 s (78 atoms, 2×2×2 k-mesh) to 18 min (104 atoms, 2×2×2 k-mesh) on 4 vCPUs, summing to 66 min.", "PBEsol+U single point, 3 runs (26 atoms, spin-polarised): from 35 s (36 k-points) to 1.9 min (192 k-points) on 4 vCPUs (Intel Xeon), summing to 3.4 min.", "PBEsol+U relaxation (26 atoms, 72 k-points, spin-polarised, 5 steps): 37 s on 4 vCPUs (AMD EPYC 9R45).", "PBEsol+U single point with band energies, 3 runs (26 atoms, 150 k-points, spin-polarised): from 60 s (bands at 19 k-points) to 2.1 min (bands at 160 k-points) on 4 vCPUs (Intel Xeon 6975P-C), summing to 4.5 min.", "PBEsol+U DFPT permittivity and Born charges with their ground state (26 atoms, 150 k-points, 600-point k-mesh for the field's response in a reduced basis, spin-polarised): 21 min on 32 vCPUs (Intel Xeon).", "phono3py and FourPhonon, phonon Boltzmann transport with three-phonon scattering and randomly sampled four-phonon processes, after a fit of force constants to given forces (13 atoms, 729 three-phonon q-points): 5.4 min on 16 vCPUs (AMD EPYC).", "Together these used 30 vCPU-hours and 47 s of an H100."]}}